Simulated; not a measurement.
{"formula": "MgGa2H2F6", "space_group": "P-3m1", "property": "spin–orbit splittings at the band edges", "method": {"name": "r²SCAN with spin–orbit coupling", "program": "dft", "known_error": "In our tests on 11 semiconductors with no atom heavier than tellurium, r²SCAN's split-off energies were typically 5% under the measured ones (in Carrier and Wei, arXiv:cond-mat/0403409), while its gaps are usually too narrow, and its spin splittings have had only one test against measurement (Sakano et al., arXiv:1205.3005)."}, "notes": ["The bands, and so the gap, were made self-consistent with spin–orbit coupling, with no atom moved.", "The crystal has an inversion, which with time reversal keeps every level twofold, so no band's spins are split.", "Coordinates of k are in the reciprocal axes of the conventional cell.", "The remaining notes are on the crystal's structure and ground state.", "The gap of a halide in r²SCAN+rVV10 is typically 25 to 35% too narrow, by our tests."], "structure": {"cell": {"a": 5.585, "c": 5.748}, "sites": [["Mg", "1a", 0, 0, 0], ["Ga", "2d", "1/3", "2/3", 0.3383], ["H", "2d", "1/3", "2/3", 0.6032], ["F", "6i", 0.1662, 0.8338, 0.1977]], "relaxed_in": "r²SCAN+rVV10", "starting_structure": "a calculated one, made by putting other elements into a structure from the Materials Project or the Crystallography Open Database and relaxing it with the learned potential PET-OMat"}, "values": {"r²SCAN_gap_without_the_coupling_eV": 6.64, "r²SCAN_gap_with_the_coupling_eV": 6.64, "valence_top_at": "near k = (0.17, 0.08, 0)", "conduction_bottom_at": "A", "valence_spin_splitting_meV": 0, "valence_spin_splitting_coefficient_α_eV_Å": 0, "conduction_spin_splitting_meV": 0, "conduction_spin_splitting_coefficient_α_eV_Å": 0}, "ground_state": {"method": "r²SCAN+rVV10", "program": "dft", "energy_above_hull_meV_per_atom": 81, "magnetic_order": "none"}, "notes_on_the_results": {"notes": ["Without the coupling, neither edge is a threefold level that lies clear of the other bands, so no split-off energy is given."]}, "run_times": {"this_property": ["r²SCAN single point, 2 runs (11 atoms): 4 s (4×4×4 k-mesh) and 8 s (336 k-points) on 4 vCPUs (Intel Xeon).", "r²SCAN single point with band energies, 3 runs (11 atoms, 4×4×4 k-mesh): from 4 s (bands at 9 k-points) to 16 s (bands at 79 k-points) on 4 vCPUs (Intel Xeon), summing to 29 s.", "r²SCAN+SOC single point with band energies (11 atoms, 4×4×4 k-mesh, with a search for the band edges over many further k-points): 10 s on 16 vCPUs (Intel Xeon).", "Together these used 5.4 vCPU-minutes."]}}